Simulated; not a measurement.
{"formula": "HfRuRhSn", "space_group": "I-4m2", "property": "relaxed structure and formation energy", "method": {"name": "r²SCAN", "program": "dft", "known_error": "On alloys and other crystals with few anions or none in our tests, it missed measured formation enthalpies by 0.05 eV per atom and volumes by 1.5% on average. Its competing phases and elements may have used any of our builds. Put on one zero, their energies agreed within 0.13 meV per atom in nine of ten, but about one magnetic run in fifty ended in another state."}, "notes": ["A learned potential took the relaxation's first steps, and DFT finished it. No distortion of lower symmetry was looked for, except any that an order of spins or orbitals brings, so the crystal may be unstable against one.", "The values with spin–orbit coupling rest on a further run, with no atom moved. All the others leave it out.", "The hull is built from a list of measured and predicted phases of these elements, in the same method. Most of those were relaxed by a learned potential and then loosely by DFT, which in a few left the potential's cell as it was.", "In our tests the cohesive energies of 22 transition metals missed by 0.4 eV per atom on average, and a compound carries its elements' errors in proportion.", "The states at the Fermi level are averaged over about 0.1 eV.", "Our list of phases has no other structure of this formula, so none was compared.", "r²SCAN puts grey tin, the reference for Sn, about 0.1 eV per atom too far below white tin, the metal (against the real difference in Mehl et al., arXiv:2010.07168). So a metal's formation energy can be about 0.1 eV too high for each Sn atom, as our fit to measured intermetallics also finds, with a wide scatter. That changes its energy above the hull only where elemental Sn is a competing phase."], "structure": {"cell": {"a": 4.358, "c": 6.99}, "sites": [["Hf", "2a", 0, 0, 0], ["Ru", "2c", 0, 0.5, 0.25], ["Rh", "2d", 0, 0.5, 0.75], ["Sn", "2b", 0, 0, 0.5]], "relaxed_in": "r²SCAN", "before_relaxation": {"source": "a calculated one from the Alexandria database", "space_group": "F-43m", "cell": {"a": 6.475}, "sites": [["Hf", "4a", 0, 0, 0], ["Ru", "4c", 0.25, 0.25, 0.25], ["Rh", "4d", 0.75, 0.75, 0.75], ["Sn", "4b", 0.5, 0.5, 0.5]]}}, "values": {"formation_energy_eV_per_atom": -0.722, "energy_above_hull_meV_per_atom": 40, "cohesive_energy_eV_per_atom": 6.06, "band_gap_eV": 0.0, "states_at_fermi_level_per_eV_per_atom": 0.26, "unenhanced_sommerfeld_coefficient_mJ_per_K2_per_mol_of_atoms": 0.6, "density_g_per_cm3": 12.54, "volume_Å3_per_atom": 16.59, "magnetic_order": "none", "formation_energy_with_spin_orbit_eV_per_atom": -0.722, "band_gap_with_spin_orbit_eV": 0.0, "states_at_fermi_level_with_spin_orbit_per_eV_per_atom": 0.26, "dimensions_of_bonding": 3, "is_polar": false, "nearest_neighbours_Å": {"Hf–Rh": 2.79, "Hf–Ru": 2.79, "Ru–Sn": 2.79}, "neighbours": {"Hf": "4 Ru at 2.79 Å, 4 Rh at 2.79 Å and 4 Sn at 3.08 Å", "Ru": "4 Hf at 2.79 Å, 4 Sn at 2.79 Å and 4 Rh at 3.08 Å", "Rh": "4 Hf at 2.79 Å, 4 Sn at 2.79 Å and 4 Ru at 3.08 Å", "Sn": "4 Ru at 2.79 Å, 4 Rh at 2.79 Å and 4 Hf at 3.08 Å"}, "lowest_mixture_of_other_formulas": [{"formula": "Ru2HfSn", "space_group": "Fm-3m", "share_of_atoms": 0.5, "formation_energy_eV_per_atom": -0.683, "structure_is_from": "the Materials Project"}, {"formula": "Hf2Rh3Sn2", "space_group": "R3m", "share_of_atoms": 0.263, "formation_energy_eV_per_atom": -0.844, "structure_is_by_analogy": true}, {"formula": "Hf2Rh5Sn", "space_group": "Pbam", "share_of_atoms": 0.2, "formation_energy_eV_per_atom": -0.919, "structure_is_from": "Alexandria"}, {"formula": "RhSn2", "space_group": "Fm-3m", "share_of_atoms": 0.037, "formation_energy_eV_per_atom": -0.407, "structure_is_by_analogy": true}], "energy_above_that_mixture_meV_per_atom": 40}, "notes_on_the_results": {"notes": ["The crystal's relaxation began in space group F-43m with 4 atoms in the primitive cell, and didn't keep that symmetry.", "The formation energy is relative to hcp Hf, hcp Ru, fcc Rh and grey Sn.", "No lower state came from starting with parallel or opposed spins."]}, "run_times": {"relaxation_and_ground_state": ["The learned potential PET-MAD, first guess at the structure, which DFT may not use (4 atoms): 14 s on 4 vCPUs (AMD EPYC).", "r²SCAN single point, 8 runs: from 5 s (4 atoms, 9×9×9 k-mesh, light settings) to 44 s (8 atoms, 432 k-points, spin-polarised, light settings) on 4 vCPUs (AMD EPYC), summing to 2.3 min.", "r²SCAN single point, 4 runs (16 atoms, spin-polarised): from 16 s (6×6×6 k-mesh, light settings) to 77 s (864 k-points) on 16 vCPUs (AMD EPYC), summing to 2.2 min.", "r²SCAN relaxation, 4 runs: from 8 s (4 atoms, 8×8×8 k-mesh, 4 steps) to 21 s (8 atoms, 294 k-points, 3 steps) on 4 vCPUs (AMD EPYC), summing to 67 s.", "r²SCAN relaxation, 5 runs (spin-polarised): from 13 s (4 atoms, 3,456 k-points, 3 steps) to 59 s (16 atoms, 128 k-points, 8 steps) on 16 vCPUs (AMD EPYC), summing to 2.3 min.", "r²SCAN single point (8 atoms, 432 k-points, spin-polarised, light settings): 82 s on 4 vCPUs (AMD EPYC).", "r²SCAN single point (8 atoms, 640 k-points, spin-polarised): 51 s on 16 vCPUs (AMD EPYC).", "r²SCAN relaxation, 5 runs: from 19 s (4 atoms, 8×8×8 k-mesh, 4 steps) to 4.5 min (8 atoms, 256 k-points, spin-polarised, 13 steps) on 16 vCPUs (AMD EPYC), summing to 11 min.", "r²SCAN single point, 12 runs: from 12 s (4 atoms, 128 k-points, spin-polarised) to 3.2 min (8 atoms, 500 k-points, spin-polarised, light settings) on 4 vCPUs (Intel Xeon), summing to 10 min.", "r²SCAN relaxation, 2 runs (4 atoms): 26 s (600 k-points, 2 steps) and 92 s (15×15×15 k-mesh, 4 steps) on 4 vCPUs (Intel Xeon).", "r²SCAN single point with band energies (4 atoms, 9×9×9 k-mesh, bands at 307 k-points): 31 s on 4 vCPUs (Intel Xeon).", "r²SCAN single point with density of states (4 atoms, 13×13×13 k-mesh): 19 s on 4 vCPUs (Intel Xeon).", "r²SCAN+SOC single point with density of states (4 atoms, 13×13×13 k-mesh): 2.7 min on 4 vCPUs (Intel Xeon).", "Together these used 5.8 vCPU-hours."]}}